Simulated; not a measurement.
{"step": "Ru(acac)2(CO)2* → Ru(CH3C(O)CHC(CH2)O)(acac)(CO)2* + H*", "covered_by": "Si*, 20 in the cell, or 12.6 a nm²", "abbreviations": {"acac": "acetylacetonate, C5H7O2"}, "face": "Ru(0001)", "about": "Part of a network of reactions for the thermal atomic layer deposition of Ru on itself. The slab was cut from the crystal at rev-vdW-DF2's lattice (a = 2.711, c = 4.276 Å), and is 6.4 Å thick, with its lowest 50% of atoms held. In rev-vdW-DF2's tests of this slab with Cl, CO and an adatom, a finer k-mesh than the energies' moved an energy of adsorption by up to 0.01 eV (0.5%), a wider cell (where the site was the same) by 0.01 eV (0.6%), and more held layers by 0.07 eV (3.3%), where the percentages are of those energies' mean size.", "method": "Plane-wave PAW DFT in our DFT code. rev-vdW-DF2 made the structures and vibrations, from starts that learned potentials proposed, and r²SCAN+rVV10, optB88-vdW and RPBE are single points on those structures. optB88-vdW is close kin to rev-vdW-DF2, so their agreement shows little. RPBE has no dispersion, so it binds large fragments too weakly, to the slab and to each other. A star marks what is adsorbed. Energies are electronic, with no zero-point energy unless they say so. PET-MAD ran with D3 dispersion. The slab is Ru100, with its lowest 50 atoms held, in a cell of 1.59 nm² by 27.5 Å, with a dipole correction. Its k-mesh is 2×2 shifted for structures and 3×3 shifted for energies, which are extrapolated from a Gaussian smearing of 0.2 eV. Each energy had a search for lower electronic states. rev-vdW-DF2's also tested for a magnet, and the other methods have spin only where it found one. In a bond or a structure the slab's atoms are marked (s) and the layer's (l), and z is from the slab's highest atom under the layer alone. Atoms count as bonded within 1.22 times the sum of their covalent radii plus 0.1 Å, and hollows of different stacking aren't told apart. Wavenumbers are with the slab held still, so by the reduced mass the stretch of a bond to one of its atoms is too low, by up to about half where that atom is much the lighter. The layer is held still too, so the stretch of a heavy atom's bond to one of its light atoms can be several times too low. The layer serves as the surface. Its atoms stay near their places in the lowest arrangement found in which all touch the slab, and none of the slab's moves by over about 1.8 Å. Each energy is taken against that layer alone. Whatever the equation names is added to the whole layer. Whether such a layer would form, or last at a process's temperature, isn't tested here. Each reactant and product is at its lowest found, in a cell of its own with the whole layer. But Ru(acac)2(CO)2* was sought by landing the free molecule, so a lower form may lie behind a barrier. A path may pass through such a form, and the values still count from the given one.", "the_layer_alone_in_rev-vdW-DF2": {"copies_by_their_bonds": {"Si to 3 Ru": 17, "Si to 2 Ru": 3}, "contacts_of_bonding_length_between_copies": {"Si–Si": 27}}, "search": "The learned potential PET-MAD began 18 scans and 40 guesses with the bonds half made, and refined the lowest. Another search began from a low pose of Ru(acac)2(CO)2* that DFT had relaxed. DFT tried only the lowest few paths, and a lower one may exist. Moves between sites are taken to be faster than the step.", "known_errors": ["Against 15 barriers of small molecules on Ru, Rh, Ir and NiAl, derived from measurements (three are those of functionals that match molecular beams, one of them RPBE), the mean absolute error was 0.41 eV (46% of the mean size) in rev-vdW-DF2, 0.50 (55%) in r²SCAN+rVV10, 0.35 (39%) in optB88-vdW and 0.16 (18%) in RPBE. On average rev-vdW-DF2 put the 7 from the gas 0.56 eV (77%) too low, the 5 splittings on the surface 0.29 eV (31%) too low and the 3 recombinations 0.28 eV (22%) too high. In rev-vdW-DF2, 29 differences between them of over 0.2 eV (0.87 on average) were 58% off, and 86% had the right sign. So rev-vdW-DF2 missed our pass mark (0.2 eV and 25%, with differences under 50% off and 85% right in sign). RPBE met it. Trends between faces are barely tested. No measured case had a halogen, a precursor or a large ligand, or was on Mo or a silicide.", "In all 26 whole reactions that were checked against tabulated enthalpies (of metal halides, carbonyls and RuO₄), all four methods put the way from the gaseous precursor to the film too far uphill, by a mean 1.6 to 1.9 eV a molecule (47% to 57% of the mean size). Their spread doesn't show this error, and how it's shared among the steps is unknown.", "That check is of clean faces. Among spectators only two values were checked, water's binding among O on Ru and CO's barrier to burning among O on Rh (with 0.44 of a layer, against the measured 0.5), and the mean absolute error was 0.18 eV (20% of the mean size) in rev-vdW-DF2, 0.33 (37%) in r²SCAN+rVV10, 0.18 (21%) in optB88-vdW and 0.27 (30%) in RPBE. These are too few for a pass.", "A lower arrangement may exist. A fragment that is no step's reactant has seldom had such a start.", "Of 161 random states and tops on covered faces, a search twice as long from another seed found one lower by over 0.1 eV for 29 (18%), by 1.12 eV at most, and only a higher one for 25. It found one for 1 of the 2 that had none.", "In 14 random cases with no spin in the narrower cells, VASP's r²SCAN+rVV10 gave the saddles' heights over their two ends within 0.008 eV of this program's on average (1.0% of their mean size), and 0.04 eV at worst."], "outcome": "The top is a saddle that was converged on DFT's forces, with a negative curvature along its mode. DFT relaxations from its two sides gave the structures before and after it. Those could stop at 0.05 eV/Å, so either may be a shelf and no true minimum. It's the highest point of a path of several stages, not all of which DFT followed.", "top_above_the_reactants_eV": {"covered": {"rev-vdW-DF2": 0.83, "optB88-vdW": 1.01}, "clean": {"rev-vdW-DF2": 0.04, "r²SCAN+rVV10": 0.05, "optB88-vdW": 0.07, "RPBE": 0.06}}, "top_above_the_free_molecule_eV": {"covered": {"rev-vdW-DF2": -0.28, "r²SCAN+rVV10": -0.83, "optB88-vdW": -0.29, "RPBE": 2.54, "range": "3.37 eV, 342% of their mean size (0.55 eV without RPBE)", "signs": "differ, but only by RPBE's"}, "clean": {"rev-vdW-DF2": -2.84, "r²SCAN+rVV10": -3.65, "optB88-vdW": -2.69, "RPBE": 0.58}}, "rise_of_the_top_from_the_clean_face_eV": {"rev-vdW-DF2": 2.56, "r²SCAN+rVV10": 2.82, "optB88-vdW": 2.41, "RPBE": 1.96, "range": "0.86 eV, 35% of their mean size (0.41 eV without RPBE)", "signs": "agree"}, "rates": {"about": "By transition-state theory, at kT/h over the highest in free energy of the top and the two sides, with no tunnelling, diffusion or count of equivalent paths. Where two fragments meet, a constant is per site, and is to be multiplied by both coverages. The adsorbate's atoms vibrate harmonically on a rigid slab, with imaginary modes and those under 50 cm⁻¹ raised to that, which understates the entropy of what is loosely bound. They leave out the layer's own vibrations and the entropy of its arrangements. The products apart have no energy here, so no rise to them is counted.", "°C": [200, 300, 400], "forward": {"rev-vdW-DF2_zero_point_change_to_the_top_eV": -0.16, "rev-vdW-DF2_prefactor_over_the_top_at_300_°C_per_s": "5.4e+10", "log10_rate_constant_per_s": {"rev-vdW-DF2": [3.6, 4.9, 5.7], "r²SCAN+rVV10": [6.4, 7.2, 7.7], "optB88-vdW": [1.7, 3.3, 4.4], "RPBE": [-7.6, -4.4, -2.1], "range": [14.0, 11.6, 9.8], "range_without_RPBE": [4.7, 3.9, 3.3]}}, "from_the_gas": {"about": "Of an ideal gas that is trapped at every collision, and then either leaves or takes this step, on 15 sites a nm².", "collisions_per_site_and_s_at_10_Pa": [4300.0, 3900.0, 3600.0], "log10_chance_per_collision": {"rev-vdW-DF2": [-4.4, -5.2, -5.6], "r²SCAN+rVV10": [0.0, -0.5, -1.6], "optB88-vdW": [-4.4, -5.1, -5.6], "RPBE": [-34.5, -30.0, -26.8], "range": [34.5, 29.5, 25.2], "range_without_RPBE": [4.4, 4.7, 4.0]}}}, "in_rev-vdW-DF2": {"apart": {"Ru(acac)2(CO)2*": "C to 1 Si; O to 1 Si", "H*": "H to 1 Si"}, "along_the_path": {"before": {"eV_against_the_top_on_the_structures_mesh": -0.92, "parting_C2–H5_Å": 1.1, "bonded": "Ru to 1 Si; C to 1 Ru and 2 Si; O to 1 Si"}, "top": {"eV_against_the_top_on_the_structures_mesh": 0.0, "parting_C2–H5_Å": 1.65, "bonded": "Ru to 1 Si; H to 1 Si; O to 1 Si (×2); C to 1 Ru and 2 Si"}, "after": {"eV_against_the_top_on_the_structures_mesh": -0.31, "parting_C2–H5_Å": 2.9, "bonded": "Ru to 1 Si; H to 1 Si; O to 1 Si (×2); C to 1 Ru and 2 Si"}}, "at_the_top": {"bonds_to_the_slab_Å": {"Ru1–Si(l)": [2.59], "H5–Si(l)": [1.62], "O7–Si(l)": [1.83], "C30–Si(l)": [1.87, 1.95], "C30–Ru(s)": [2.42], "O31–Si(l)": [1.68]}, "own_bonds_Å": {"C2–C6": 1.39, "Ru1–O7": 2.33, "C6–O7": 1.39, "C6–C8": 1.42, "C8–C10": 1.39, "C10–C11": 1.51, "Ru1–O15": 2.05, "C10–O15": 1.29, "C16–C20": 1.5, "Ru1–O21": 2.07, "C20–O21": 1.29, "C20–C22": 1.4, "C22–C24": 1.4, "C24–C25": 1.5, "Ru1–O29": 2.02, "C24–O29": 1.28, "Ru1–C30": 2.23, "C30–O31": 1.39, "Ru1–C32": 1.87, "C32–O33": 1.16}, "bader_charge_e": -3.22, "bader_charges_e": {"Ru1": 1.16, "C2": -0.09, "C6": 0.48, "O7": -1.29, "C8": -0.03, "C10": 0.71, "C11": 0.03, "O15": -1.07, "C16": 0.01, "C20": 0.74, "O21": -1.1, "C22": -0.03, "C24": 0.74, "C25": 0.02, "O29": -1.03, "C30": -0.88, "O31": -1.32, "C32": 0.88, "O33": -1.12}, "work_function_eV": {"the_layer_alone": 4.98, "with_it": 4.16}, "wavenumbers_cm-1": "805i 39 42 56 58 66 77 91 95 103 107 108 130 134 156 177 180 193 227 231 234 247 255 259 274 287 302 306 375 409 427 430 447 468 476 516 541 551 558 592 620 629 647 649 662 678 681 687 767 783 799 858 918 924 941 943 986 995 999 1008 1011 1014 1017 1023 1179 1187 1255 1265 1307 1342 1344 1350 1368 1384 1407 1416 1418 1418 1426 1440 1445 1496 1514 1533 1558 1943 2932 2933 2950 3000 3003 3009 3028 3049 3051 3053 3094 3108 3123"}}, "notes": ["Ru(acac)2(CO)2* is taken as it lands from the gas, with no full bond from its Ru to the slab. A form with one may be much lower, and may be the one in which it lands on another face.", "The two faces' tops are bound in unlike ways, so their difference includes a change of path.", "In RPBE the reactant lies above the free molecule at this structure, so barriers and rates from that state mean little there."], "doubts": ["Some of these results are doubtful; see the notes after them."], "notes_on_the_results": {"doubts": ["Ru(acac)2(CO)2* moves distant atoms of the slab or the layer by up to 0.69 Å, so its energy may include a change of the face itself.", "In rev-vdW-DF2 2 of 5 starts of Ru(acac)2(CO)2* didn't stay as they were. The lowest of those moved an atom of the surface by 1.8 Å, 0.32 eV above the given state.", "In rev-vdW-DF2 2 of 4 starts of H* didn't stay as they were. The lowest of those moved an atom of the surface by 1.8 Å, 0.24 eV above the given state."]}, "run_times": ["a search for a fragment's layers with the learned potential PET-MAD (137 atoms): 3,958 s on 16 vCPUs (AMD EPYC).", "anneals by molecular dynamics, and relaxations with a learned potential, and not DFT (120 atoms): 50 s on one shared H100.", "relaxations with a learned potential, and not DFT (120 atoms): 1 s on one shared H100.", "rev-vdW-DF2 relaxation of a slab in our DFT code, 4 runs (120 atoms): 165 to 324 s each on 16 vCPUs (AMD EPYC, Intel Xeon).", "rev-vdW-DF2 single point on a slab in our DFT code, with a search for lower electronic states, 2 runs (120 atoms): 99 to 1,094 s each on 16 vCPUs (AMD EPYC, Intel Xeon).", "a search for a fragment's poses with the learned potential PET-MAD (153 atoms): 2,075 s on 16 vCPUs (AMD EPYC).", "a search for a step's saddles with the learned potential PET-MAD, 3 runs (153 atoms): 3,020 to 3,328 s each on 16 vCPUs (AMD EPYC).", "rev-vdW-DF2 search for a saddle and its ends in our DFT code, with the learned potential PET-MAD choosing the steps, 2 runs (153 atoms): 2,896 to 2,931 s each on 16 vCPUs (AMD EPYC, Intel Xeon).", "a run of our DFT code that needed more memory, 2 runs (120 to 153 atoms): 392 to 2,661 s each on 16 vCPUs (AMD EPYC, Intel Xeon).", "rev-vdW-DF2 single point on a slab in our DFT code, with a search for lower electronic states, 2 runs (120 to 153 atoms): 602 to 955 s each on 32 vCPUs (AMD EPYC).", "r²SCAN+rVV10 single point on a slab in our DFT code, with a search for lower electronic states, 2 runs (120 to 153 atoms): 539 to 844 s each on 16 vCPUs (AMD EPYC, Intel Xeon).", "optB88-vdW single point on a slab in our DFT code, with a search for lower electronic states, 2 runs (120 to 153 atoms): 177 to 244 s each on 16 vCPUs (AMD EPYC, Intel Xeon).", "RPBE single point on a slab in our DFT code, with a search for lower electronic states, 2 runs (120 to 153 atoms): 150 to 197 s each on 16 vCPUs (AMD EPYC, Intel Xeon).", "rev-vdW-DF2 force constants of an adsorbate by finite differences in our DFT code, 6 runs (153 atoms): 1,102 to 4,740 s each on 16 vCPUs (AMD EPYC, Intel Xeon)."]}